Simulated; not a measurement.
{"formula": "Ta3VRu2", "space_group": "Cmmm", "property": "optical response and colour of a metal", "method": {"name": "r²SCAN", "program": "dft", "known_error": "In our tests on 21 metals, its reflectance near 633 nm missed the measured one by 4 percentage points in the median, but by 19 to 28 in copper, TiN and AuAl₂, and in an earlier test by 38 in VN."}, "notes": ["The spectrum is that of independent particles, without local fields or spin–orbit coupling. The free electrons' damping isn't calculated, but taken as 0.1 eV. The transitions between bands are smeared by 0.1 eV, and their lifetimes, which would smooth peaks and dips, are left out.", "A reflectance is a flat surface's at normal incidence, and the colour is that of its mirror reflection in daylight. They and ε are means over polarisations. The film is free-standing and has that mean ε, and the sunlight is AM1.5G. The sphere is far smaller than the wavelength, and a value for a range is a mean over photon energy.", "The lowest plasmon is taken as the first energy at which ε₁ rises through zero with an ε₂ under 2, or under 5 if that zero is sharp. The strongest peak of energy loss can lie far higher. Over 8 eV ε₁ often grazes zero, so the plasmon can be many eV wide, and another zero could have counted. Its energy hasn't been tested against measurement."], "structure": {"cell": {"a": 4.446, "b": 13.324, "c": 6.305}, "sites": [["Ta", "4k", 0, 0, 0.2451], ["Ta", "8n", 0, 0.3315, 0.2446], ["V", "4i", 0, 0.1658, 0], ["Ru", "2b", 0.5, 0, 0], ["Ru", "2c", 0.5, 0, 0.5], ["Ru", "4j", 0, 0.1656, 0.5]], "relaxed_in": "r²SCAN", "starting_structure": "a calculated one from the Alexandria database"}, "values": {"unscreened_plasma_energy_of_free_electrons_eV": 3.1, "least_unscreened_plasma_energy_over_polarisations_eV": 2.97, "polarisation_of_plasmon_and_onset": "none, as they are those of the mean ε", "lowest_plasmon_eV": 16.26, "interband_onset_eV": null, "reflectance_percent": {"450 nm": 57, "550 nm": 58, "633 nm": 62, "650 nm": 62}, "permittivity_at_633_nm": {"ε1": 0.45, "ε2": 34}, "interband_ε2": {"0.5 eV": 74, "0.75 eV": 56, "1 eV": 51, "1.25 eV": 46, "1.5 eV": 43, "2 eV": 33, "3 eV": 21, "5 eV": 15}, "colour_CIELAB": {"L*": 81, "a*": 1, "b*": 2, "C*": 2}, "sunlight_absorbed_by_an_opaque_piece_percent": 38, "daylight_through_a_10_nm_film_percent": 15, "width_of_hyperbolic_range_eV": 0.0, "absorption_of_a_small_sphere_in_water_um2_per_um3": {"400 to 700 nm": 9.9, "700 to 1350 nm": 3.0}, "mean_interband_ε2_from_800_to_2500_nm": 52}, "ground_state": {"method": "r²SCAN", "program": "dft", "energy_above_hull_meV_per_atom": 0, "magnetic_order": "none"}, "notes_on_the_results": {"notes": ["The free electrons' plasma energy is 3.10 eV (3.2 along a, 3.1 along b and 3.0 along c). The mean ε₁ first rises through zero at 0.44 eV, but with an ε₂ of 90 that is too damped to count as a plasmon. The lowest zero that is sharp, or has little loss, is the plasmon at 16.26 eV.", "The mean ε₂ of the transitions between bands is already over 1 at 0.3 eV, the lowest energy that is looked at, so no onset is given. A clear window, in which it stays under 1 just above the plasmon, is looked for only where the plasmon lies under 5 eV.", "At 633 nm, by axis, ε is 0.86 + 31i along a, −2.0 + 35i along b and 2.5 + 36i along c. Depending on the polarisation, it reflects 60% along a, 63% along b and 62% along c, a contrast of 3 points.", "The absorption of a small sphere of it in water has no strong, clear peak between 0.5 and 5 eV, but rises to 35 μm² per μm³ by 5 eV. The sphere's plasmon needs ε₁ near −3.5 and a small ε₂.", "From 3.46 eV to 4.04 eV, ε₁ is negative for one polarisation and positive for another, and that is the widest of several such stretches. But to count as hyperbolic it has to be larger in size than ε₂ in both, and no such range is 0.05 eV wide. Within that stretch it comes nearest at 3.92 eV, where ε is 0.69 + 18i along a, −0.63 + 18i along b and −1.1 + 19i along c."]}, "run_times": {"this_property": ["r²SCAN single point with independent-particle optics (12 atoms, 320 k-points, 80-point k-mesh for the optics, 203 bands, k·p interpolation between the k-points): 2.7 min on 4 vCPUs (AMD EPYC)."]}}